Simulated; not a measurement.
{"formula": "Ca2LaSbO6", "space_group": "P2_1/c", "property": "surface energy and band edges", "of": {"face": "(0 0 1)", "terminations": ["O, with O at 0.31 Å and LaSb at 0.69 Å beneath it as cut", "O, with Ca at 0.12 Å beneath it as cut"]}, "method": {"name": "r²SCAN on a slab, with HSE06 for the band edges that are marked so", "program": "dft", "known_error": "In our tests on ten faces, ionisation energies were on average 0.4 eV off in HSE06 and 0.8 in r²SCAN, and up to 1.1 and 1.7 too low (MgO), and seven faces' affinities 0.3 and 0.4 eV off on average, and up to 0.9 and 1.2; the surface energy is untested."}, "notes": ["The band edges are the crystal's own, and leave out the face's states in the gap, which either side may hold.", "The cut breaks 14.7 Ca–O (2.34 to 2.91 Å), 2.9 La–O (2.45 Å) and 2.9 Sb–O (2.01 Å) bonds per nm², for the two new faces together.", "The slab's two sides differ, so its energy and stress are their means, and any pair of numbers is in the order of the terminations.", "The slab is bare and stoichiometric. A learned potential (PET-OMat) chose its cut and starting positions, from which r²SCAN relaxed it, with its middle held. A reconstruction may have been missed.", "The values leave out spin–orbit coupling.", "The remaining notes are on the crystal's structure and ground state.", "A real form can lie above another if it is made at high pressure or temperature. DFT can also misrank two forms, as r²SCAN puts rutile above anatase, and hcp Co above bcc.", "The gap in r²SCAN is typically 20 to 30% too narrow, by our tests."], "caution": "Some of these results are doubtful; see the notes after them.", "structure": {"cell": {"a": 5.67, "b": 5.984, "c": 10.044, "beta": 124.73}, "sites": [["Ca", "4e", 0.2497, 0.0488, 0.737], ["La", "2a", 0, 0, 0], ["Sb", "2d", 0.5, 0, 0.5], ["O", "4e", 0.1551, 0.0756, 0.278], ["O", "4e", 0.2553, 0.6708, 0.046], ["O", "4e", 0.4191, 0.2249, 0.0838]], "relaxed_in": "r²SCAN", "starting_structure": "a calculated one from the Materials Project", "slab": {"atoms": 60, "thickness_A": 24.8, "surface_cell": {"a": 5.67, "b": 5.98, "gamma": 90.0}}}, "values": {"mean_surface_energy_J_per_m2": 1.08, "ionisation_energy_eV": [5.5, 4.92], "electron_affinity_eV": [1.21, 0.62], "ionisation_energy_hse06_eV": [6.19, 5.68], "electron_affinity_hse06_eV": [0.84, 0.33], "filled_surface_states_above_valence_top_eV": 0.27, "empty_surface_states_below_conduction_bottom_eV": 0.87, "mean_tensile_surface_stress_averaged_over_directions_N_per_m": 0.4, "outer_atoms_move_out_from_slab_middle_A": [{"O": -0.12}, {"O": -0.18}]}, "ground_state": {"method": "r²SCAN", "program": "dft", "energy_above_hull_meV_per_atom": 64, "magnetic_order": "none"}, "notes_on_the_results": {"notes": ["The lowest of the face's empty states lies only 1.49 eV under the lower of the two vacuum levels. If it's on that side, it may reach well outside the face.", "The remaining notes are on the crystal's structure and ground state.", "The crystal lies 64 meV per atom above another structure of this formula, one from the Materials Project in space group Pc."]}, "run_times": {"this_property": ["The learned potential PET-OMat, first guess at the structure, which DFT may not use (20 atoms): 10 s on 4 vCPUs (AMD EPYC).", "The learned potential PET-OMat, screening and relaxations of candidate slabs, 3 runs (at most 128 atoms): from 2.6 min (1 face) to 18 min (15 faces) on 16 vCPUs (AMD EPYC), summing to 24 min.", "r²SCAN relaxation in a fixed cell, 6 runs (cell with vacuum): from 21 s (40 atoms, 6 k-points, 7 steps) to 47 s (60 atoms, 9 k-points, 7 steps) on 16 vCPUs (AMD EPYC), summing to 3.2 min.", "r²SCAN single point, 8 runs (cell with vacuum): from 19 s (40 atoms, 9 k-points) to 43 s (60 atoms, 16 k-points) on 16 vCPUs (AMD EPYC), summing to 3.8 min.", "r²SCAN single point, 5 runs: from 10 s (20 atoms, 48 k-points) to 45 s (40 atoms, 6 k-points, cell with vacuum) on 4 vCPUs (AMD EPYC), summing to 2.0 min.", "r²SCAN single point with band energies, 3 runs (60 atoms, cell with vacuum): from 67 s (12 k-points, bands at 29 k-points) to 1.7 min (16 k-points, bands at 38 k-points) on 16 vCPUs (AMD EPYC), summing to 4.0 min.", "r²SCAN single point with band energies, 2 runs (20 atoms, bands at 1 k-point): 8 s (24 k-points) and 8 s (30 k-points) on 4 vCPUs (AMD EPYC).", "HSE06 single point with band energies (20 atoms, 24 k-points, bands at 3 k-points): 26 s on 16 vCPUs (Intel Xeon).", "HSE06 single point, 3 runs (40 atoms, cell with vacuum): from 59 s (6 k-points) to 77 s (9 k-points) on 16 vCPUs (AMD EPYC), summing to 3.5 min.", "Together these used 11 vCPU-hours.", "These runs were for 3 cuts of its faces together."]}}